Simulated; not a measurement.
{"formula": "KAgHgBr4", "space_group": "P2_1/m", "property": "orbital make-up of the electronic states", "method": {"name": "r²SCAN+rVV10, with Löwdin's projections of the states", "program": "our DFT code", "known_error": "In our tests on 61 crystals, our DFT code and VASP agreed within 0.05 eV on a centre and 1 point on a share nine times in ten, but another choice of orbitals often changes a share by 10 to 60% of itself, and typically moves a centre by 0.1 eV, or by 0.3 for an early metal's d and 0.7 for a metal's p."}, "notes": ["Our DFT code projects the states on free atoms' orbitals, made orthogonal by Löwdin's method, and our own script averages over energy, so counts and shares are approximate.", "A shell's centre is the mean energy of the middle 80% of its filled states, over all its element's atoms, and its marks are the means around their 10% and 90% points. Its count includes its share of the bonds, so a formally empty shell has one too.", "Energies are from the valence-band top, and states are counted down to −12 eV, or −17 for K 3p, Hg 5d and Br 4p. A shell may have gaps between its marks, so its centre is a mean and needn't be a level. Weight in a distant band can pull a mark far out, and the centre too.", "The shares of the highest filled and the lowest empty state are means over any states that are degenerate with them. Those within 0.3 eV can differ, since a flatter band nearby can outweigh that state.", "These states are calculated without spin–orbit coupling, which would split Br 4p and Hg 5d.", "The remaining notes are on the crystal's structure and ground state.", "r²SCAN+rVV10 puts Cu's and Ag's filled d levels too high, so such a compound's gap is typically 1 to 2 eV too narrow, and can close."], "caution": "Some of these results are doubtful; see the notes after them.", "values": {"filled_shells": {"K 3p": {"electrons_per_atom": 6.0, "centre_eV": -12.65, "lower_mark_eV": -12.7, "upper_mark_eV": -12.6}, "Ag 4d": {"electrons_per_atom": 9.9, "centre_eV": -2.0, "lower_mark_eV": -3.1, "upper_mark_eV": -0.5}, "Hg 5d": {"electrons_per_atom": 10.0, "centre_eV": -6.06, "lower_mark_eV": -6.4, "upper_mark_eV": -4.6}, "Br 4p": {"electrons_per_atom": 5.6, "centre_eV": -1.86, "lower_mark_eV": -3.9, "upper_mark_eV": -0.5}}, "shares_within_0.3_eV_of_the_valence_band_top_percent": {"Br 4p": 67, "Ag 4d": 30, "Hg 5d": 1, "the rest": 2}, "shares_within_0.3_eV_of_the_conduction_band_bottom_percent": {"Br 4p": 34, "Hg 5d": 1, "the rest": 65}, "shares_of_the_highest_filled_state_percent": {"Br 4p": 73, "Ag 4d": 24, "Hg 5d": 2, "the rest": 1}, "shares_of_the_lowest_empty_state_percent": {"Br 4p": 29, "Hg 5d": 1, "the rest": 70}}, "structure": {"cell": {"a": 6.846, "b": 7.347, "c": 8.623, "beta": 100.98}, "sites": [["K", "2e", 0.2093, 0.25, 0.0476], ["Ag", "2e", 0.3112, 0.25, 0.655], ["Hg", "2e", 0.7939, 0.25, 0.6226], ["Br", "2e", 0.4837, 0.25, 0.4031], ["Br", "2e", 0.6278, 0.25, 0.9025], ["Br", "4f", 0.0535, -0.0108, 0.7249]], "relaxed_in": "r²SCAN+rVV10", "starting_structure": "a calculated one from the Alexandria database"}, "ground_state": {"method": "r²SCAN+rVV10", "program": "our DFT code", "energy_above_hull_meV_per_atom": 56, "magnetic_order": "none"}, "notes_on_the_results": {"notes": ["The highest energy at which K 3p holds most of the states is −12.58 eV, and the next band begins 6.10 eV above that.", "The rest of the states lies in shells that aren't named, such as most elements' outer s, or in no orbital, as between the atoms. At the conduction-band bottom it is so large that the named shells are a poor description. Most metals' empty p shells aren't projected on, so their neighbours' counts and shares take in part of that weight."]}, "run_times": {"this_property": ["Our DFT code, r²SCAN+rVV10 single point with density of states (14 atoms, 48 k-points, 504-point k-mesh for the density of states): 81 s on 16 vCPUs (Intel Xeon)."]}}